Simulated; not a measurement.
{"material": "amorphous Zr₀.₇Si₀.₃O₁.₇₁N₀.₁₉ on 4H-SiC", "family": "amorphous insulators on GaN and silicon carbide", "design": {"channel": "4H-SiC", "host": "Zr", "guest": "Si", "share": 0.3, "nitrogen": 0.1}, "what": "one periodic stack of amorphous Zr₀.₇Si₀.₃O₁.₇₁N₀.₁₉ and 4H-SiC(0001), with two interfaces", "formula": "Zr24C120H24N8O68Si130", "method": "Quenched from the melt with the learned potential PET-MAD, and partly relaxed in r²SCAN with the channel's inner planes held. The barriers use this stack's line-up, HSE06 edges for the channel, and dielectric-dependent PBE0 edges for the vibrating glass. The channel is two mirrored halves, whose backs are capped with hydrogen and face each other across a gap.", "check_against_measurements": {"summary": "Barriers for holes were compared with 18 photoemission values from three groups, mostly of simple oxides on GaN. A change of insulator within one group's values was 0.63 eV off, against 1.03 eV for predicting no change, but among the metal oxides alone it was hardly better than predicting no change. Barriers for electrons failed the same check (1.6 eV off, no better than no change), and oxynitrides, the interface's own dipole and the other properties are unchecked.", "properties": {"barrier for holes": {"bar": "missed, with an error in a change of 0.63 eV, where 0.5 was allowed and predicting no change gives 1.03", "least_change_taken_as_resolved": "0.65 eV"}}, "failed": {"barrier for electrons": "an error in a change of 1.63 eV, against a bar of 0.50 and 1.60 for predicting no change"}}, "known_limit": "Against 12 measured cases on GaN and SiC, ten of this method's conduction edges were within about 0.8 eV, as often high as low. MgO's was about 3 eV too low, and that of an oxide of Al and Ti 1.5 eV too high. So a change in the barrier for electrons between insulators was no better than predicting none.", "caveats": ["By our own rule, a cell is partly crystallised if its cations' strongest Bragg peak is over half a perfect crystal's. Glassy ones have 0.15 to 0.4 of it, and some lie between.", "The hybrid's gaps of these glasses can miss those of real films by about 2 eV either way. Silica's is 9.9 eV against a measured 8.9 (Afanas'ev and Stesmans, 2000), and MgO's barriers on GaN are 2.3 eV for holes and 0.1 for electrons, against a measured 1.2 and 2.8 (Supardan and colleagues, 2019)."], "quench_ps": 13.8, "partly_crystallised": false, "strongest_bragg_peak_of_the_cations": 0.287, "barriers_ev": {"electrons": 0.555, "holes": 1.991}, "r2scan_gap_at_one_k_point_ev": 2.293, "largest_force_left_ev_angstrom": 0.083, "structure_from_learned_potential": {"lattice_angstrom": [[9.228, 5.328, 0.0], [-9.228, 5.328, 0.0], [0.0, 0.0, 44.012]], "sites_fractional": [["Si", 0.9993, 0.4997, 0.6221], ["Si", 0.1661, 0.8348, 0.6221], ["Si", 0.9954, 0.9977, 0.6218], ["Si", 0.1702, 0.3317, 0.6254], ["Si", 0.3317, 0.6639, 0.622], ["Si", 0.3326, 0.1631, 0.6215], ["Si", 0.4997, 0.4968, 0.6225], ["Si", 0.6674, 0.8345, 0.6216], ["Si", 0.5008, 0.9948, 0.6225], ["Si", 0.6602, 0.3236, 0.6246], ["Si", 0.8339, 0.6651, 0.6239], ["Si", 0.832, 0.167, 0.6231], ["C", 0.1651, 0.6658, 0.6083], ["C", 0.3348, 0.9982, 0.6085], ["C", 0.1655, 0.1649, 0.609], ["C", 0.3328, 0.4971, 0.6089], ["C", 0.4991, 0.8298, 0.6078], ["C", 0.4996, 0.3308, 0.6082], ["C", 0.6673, 0.6654, 0.6095], ["C", 0.8316, 0.0014, 0.6077], ["C", 0.6653, 0.1634, 0.6084], ["C", 0.8293, 0.4953, 0.61], ["C", 0.9977, 0.8317, 0.6078], ["C", 0.0029, 0.3338, 0.6099], ["Si", 0.1661, 0.6664, 0.5654], ["Si", 0.3336, 0.9997, 0.5654], ["Si", 0.1665, 0.1668, 0.5657], ["Si", 0.3328, 0.499, 0.5658], ["Si", 0.5, 0.8329, 0.5652], ["Si", 0.5003, 0.333, 0.5655], ["Si", 0.667, 0.6664, 0.5658], ["Si", 0.8328, 0.0004, 0.5652], ["Si", 0.6664, 0.1662, 0.5656], ["Si", 0.8322, 0.499, 0.5661], ["Si", 0.9993, 0.8328, 0.5654], ["Si", 0.001, 0.3337, 0.5661], ["C", 0.1667, 0.5, 0.5513], ["C", 0.3333, 0.8333, 0.5513], ["C", 0.1667, 1.0, 0.5513], ["C", 0.3333, 0.3333, 0.5513], ["C", 0.5, 0.6667, 0.5513], ["C", 0.5, 0.1667, 0.5513], ["C", 0.6667, 0.5, 0.5513], ["C", 0.8333, 0.8333, 0.5513], ["C", 0.6667, 1.0, 0.5513], ["C", 0.8333, 0.3333, 0.5513], ["C", 0.0, 0.6667, 0.5513], ["C", 0.0, 0.1667, 0.5513], ["Si", 0.1667, 0.5, 0.5082], ["Si", 0.3333, 0.8333, 0.5082], ["Si", 0.1667, 1.0, 0.5082], ["Si", 0.3333, 0.3333, 0.5082], ["Si", 0.5, 0.6667, 0.5082], ["Si", 0.5, 0.1667, 0.5082], ["Si", 0.6667, 0.5, 0.5082], ["Si", 0.8333, 0.8333, 0.5082], ["Si", 0.6667, 1.0, 0.5082], ["Si", 0.8333, 0.3333, 0.5082], ["Si", 0.0, 0.6667, 0.5082], ["Si", 0.0, 0.1667, 0.5082], ["C", 0.1667, 0.6667, 0.4939], ["C", 0.3333, 0.0, 0.4939], ["C", 0.1667, 0.1667, 0.4939], ["C", 0.3333, 0.5, 0.4939], ["C", 0.5, 0.8333, 0.4939], ["C", 0.5, 0.3333, 0.4939], ["C", 0.6667, 0.6667, 0.4939], ["C", 0.8333, 0.0, 0.4939], ["C", 0.6667, 0.1667, 0.4939], ["C", 0.8333, 0.5, 0.4939], ["C", 0.0, 0.8333, 0.4939], ["C", 0.0, 0.3333, 0.4939], ["Si", 0.1667, 0.6667, 0.451], ["Si", 0.3333, 0.0, 0.451], ["Si", 0.1667, 0.1667, 0.451], ["Si", 0.3333, 0.5, 0.451], ["Si", 0.5, 0.8333, 0.451], ["Si", 0.5, 0.3333, 0.451], ["Si", 0.6667, 0.6667, 0.451], ["Si", 0.8333, 0.0, 0.451], ["Si", 0.6667, 0.1667, 0.451], ["Si", 0.8333, 0.5, 0.451], ["Si", 0.0, 0.8333, 0.451], ["Si", 0.0, 0.3333, 0.451], ["C", 1.0, 0.5, 0.4368], ["C", 0.1667, 0.8333, 0.4368], ["C", 0.0, 0.0, 0.4368], ["C", 0.1667, 0.3333, 0.4368], ["C", 0.3333, 0.6667, 0.4368], ["C", 0.3333, 0.1667, 0.4368], ["C", 0.5, 0.5, 0.4368], ["C", 0.6667, 0.8333, 0.4368], ["C", 0.5, 1.0, 0.4368], ["C", 0.6667, 0.3333, 0.4368], ["C", 0.8333, 0.6667, 0.4368], ["C", 0.8333, 0.1667, 0.4368], ["Si", 1.0, 0.5, 0.3938], ["Si", 0.1667, 0.8333, 0.3938], ["Si", 0.0, 0.0, 0.3938], ["Si", 0.1667, 0.3333, 0.3938], ["Si", 0.3333, 0.6667, 0.3938], ["Si", 0.3333, 0.1667, 0.3938], ["Si", 0.5, 0.5, 0.3938], ["Si", 0.6667, 0.8333, 0.3938], ["Si", 0.5, 1.0, 0.3938], ["Si", 0.6667, 0.3333, 0.3938], ["Si", 0.8333, 0.6667, 0.3938], ["Si", 0.8333, 0.1667, 0.3938], ["C", 0.1667, 0.6667, 0.3795], ["C", 0.3333, 0.0, 0.3795], ["C", 0.1667, 0.1667, 0.3795], ["C", 0.3333, 0.5, 0.3795], ["C", 0.5, 0.8333, 0.3795], ["C", 0.5, 0.3333, 0.3795], ["C", 0.6667, 0.6667, 0.3795], ["C", 0.8333, 0.0, 0.3795], ["C", 0.6667, 0.1667, 0.3795], ["C", 0.8333, 0.5, 0.3795], ["C", 0.0, 0.8333, 0.3795], ["C", 0.0, 0.3333, 0.3795], ["H", 0.1667, 0.6667, 0.3552], ["H", 0.3333, 0.0, 0.3552], ["H", 0.1667, 0.1667, 0.3552], ["H", 0.3333, 0.5, 0.3552], ["H", 0.5, 0.8333, 0.3552], ["H", 0.5, 0.3333, 0.3552], ["H", 0.6667, 0.6667, 0.3552], ["H", 0.8333, 0.0, 0.3552], ["H", 0.6667, 0.1667, 0.3552], ["H", 0.8333, 0.5, 0.3552], ["H", 0.0, 0.8333, 0.3552], ["H", 0.0, 0.3333, 0.3552], ["Si", 0.0007, 0.5034, 0.9991], ["Si", 0.1641, 0.8358, 0.0007], ["Si", 0.9973, 0.0054, 0.9992], ["Si", 0.1676, 0.3428, 0.9995], ["Si", 0.3358, 0.6743, 0.9982], ["Si", 0.3339, 0.1738, 0.0003], ["Si", 0.5033, 0.5097, 0.0005], ["Si", 0.6657, 0.8413, 0.0], ["Si", 0.4959, 0.0084, 0.9984], ["Si", 0.6659, 0.3385, 0.9998], ["Si", 0.8349, 0.6742, 0.0012], ["Si", 0.8335, 0.1741, 0.999], ["C", 0.1676, 0.6701, 0.0137], ["C", 0.331, 0.0049, 0.0143], ["C", 0.1662, 0.1729, 0.0129], ["C", 0.3349, 0.5071, 0.0139], ["C", 0.4989, 0.8417, 0.0133], ["C", 0.5006, 0.3405, 0.0145], ["C", 0.6675, 0.6748, 0.0149], ["C", 0.8322, 0.0059, 0.0139], ["C", 0.6649, 0.1709, 0.0137], ["C", 0.8333, 0.5042, 0.0135], ["C", 0.0006, 0.8403, 0.0147], ["C", 0.0003, 0.3375, 0.0145], ["Si", 0.1671, 0.6668, 0.0567], ["Si", 0.3332, 0.0007, 0.0571], ["Si", 0.1664, 0.1677, 0.0567], ["Si", 0.3334, 0.5014, 0.0569], ["Si", 0.4996, 0.8351, 0.0566], ["Si", 0.5002, 0.3346, 0.0572], ["Si", 0.6666, 0.6681, 0.0574], ["Si", 0.8331, 0.001, 0.0569], ["Si", 0.6663, 0.167, 0.0567], ["Si", 0.8333, 0.5002, 0.0568], ["Si", 0.0002, 0.8348, 0.0573], ["Si", 0.0001, 0.3339, 0.057], ["C", 0.1667, 0.5, 0.0714], ["C", 0.3333, 0.8333, 0.0714], ["C", 0.1667, 1.0, 0.0714], ["C", 0.3333, 0.3333, 0.0714], ["C", 0.5, 0.6667, 0.0714], ["C", 0.5, 0.1667, 0.0714], ["C", 0.6667, 0.5, 0.0714], ["C", 0.8333, 0.8333, 0.0714], ["C", 0.6667, 1.0, 0.0714], ["C", 0.8333, 0.3333, 0.0714], ["C", 0.0, 0.6667, 0.0714], ["C", 0.0, 0.1667, 0.0714], ["Si", 0.1667, 0.5, 0.1144], ["Si", 0.3333, 0.8333, 0.1144], ["Si", 0.1667, 1.0, 0.1144], ["Si", 0.3333, 0.3333, 0.1144], ["Si", 0.5, 0.6667, 0.1144], ["Si", 0.5, 0.1667, 0.1144], ["Si", 0.6667, 0.5, 0.1144], ["Si", 0.8333, 0.8333, 0.1144], ["Si", 0.6667, 1.0, 0.1144], ["Si", 0.8333, 0.3333, 0.1144], ["Si", 0.0, 0.6667, 0.1144], ["Si", 0.0, 0.1667, 0.1144], ["C", 0.1667, 0.6667, 0.1287], ["C", 0.3333, 0.0, 0.1287], ["C", 0.1667, 0.1667, 0.1287], ["C", 0.3333, 0.5, 0.1287], ["C", 0.5, 0.8333, 0.1287], ["C", 0.5, 0.3333, 0.1287], ["C", 0.6667, 0.6667, 0.1287], ["C", 0.8333, 0.0, 0.1287], ["C", 0.6667, 0.1667, 0.1287], ["C", 0.8333, 0.5, 0.1287], ["C", 0.0, 0.8333, 0.1287], ["C", 0.0, 0.3333, 0.1287], ["Si", 0.1667, 0.6667, 0.1716], ["Si", 0.3333, 0.0, 0.1716], ["Si", 0.1667, 0.1667, 0.1716], ["Si", 0.3333, 0.5, 0.1716], ["Si", 0.5, 0.8333, 0.1716], ["Si", 0.5, 0.3333, 0.1716], ["Si", 0.6667, 0.6667, 0.1716], ["Si", 0.8333, 0.0, 0.1716], ["Si", 0.6667, 0.1667, 0.1716], ["Si", 0.8333, 0.5, 0.1716], ["Si", 0.0, 0.8333, 0.1716], ["Si", 0.0, 0.3333, 0.1716], ["C", 1.0, 0.5, 0.1858], ["C", 0.1667, 0.8333, 0.1858], ["C", 0.0, 0.0, 0.1858], ["C", 0.1667, 0.3333, 0.1858], ["C", 0.3333, 0.6667, 0.1858], ["C", 0.3333, 0.1667, 0.1858], ["C", 0.5, 0.5, 0.1858], ["C", 0.6667, 0.8333, 0.1858], ["C", 0.5, 1.0, 0.1858], ["C", 0.6667, 0.3333, 0.1858], ["C", 0.8333, 0.6667, 0.1858], ["C", 0.8333, 0.1667, 0.1858], ["Si", 1.0, 0.5, 0.2288], ["Si", 0.1667, 0.8333, 0.2288], ["Si", 0.0, 0.0, 0.2288], ["Si", 0.1667, 0.3333, 0.2288], ["Si", 0.3333, 0.6667, 0.2288], ["Si", 0.3333, 0.1667, 0.2288], ["Si", 0.5, 0.5, 0.2288], ["Si", 0.6667, 0.8333, 0.2288], ["Si", 0.5, 1.0, 0.2288], ["Si", 0.6667, 0.3333, 0.2288], ["Si", 0.8333, 0.6667, 0.2288], ["Si", 0.8333, 0.1667, 0.2288], ["C", 0.1667, 0.6667, 0.2432], ["C", 0.3333, 0.0, 0.2432], ["C", 0.1667, 0.1667, 0.2432], ["C", 0.3333, 0.5, 0.2432], ["C", 0.5, 0.8333, 0.2432], ["C", 0.5, 0.3333, 0.2432], ["C", 0.6667, 0.6667, 0.2432], ["C", 0.8333, 0.0, 0.2432], ["C", 0.6667, 0.1667, 0.2432], ["C", 0.8333, 0.5, 0.2432], ["C", 0.0, 0.8333, 0.2432], ["C", 0.0, 0.3333, 0.2432], ["H", 0.1667, 0.6667, 0.2675], ["H", 0.3333, 0.0, 0.2675], ["H", 0.1667, 0.1667, 0.2675], ["H", 0.3333, 0.5, 0.2675], ["H", 0.5, 0.8333, 0.2675], ["H", 0.5, 0.3333, 0.2675], ["H", 0.6667, 0.6667, 0.2675], ["H", 0.8333, 0.0, 0.2675], ["H", 0.6667, 0.1667, 0.2675], ["H", 0.8333, 0.5, 0.2675], ["H", 0.0, 0.8333, 0.2675], ["H", 0.0, 0.3333, 0.2675], ["O", 0.3234, 0.436, 0.7928], ["N", 0.8504, 0.8789, 0.9091], ["Si", 0.6606, 0.6801, 0.7416], ["Zr", 0.1428, 0.6459, 0.747], ["O", 0.7068, 0.2561, 0.7288], ["Zr", 0.5303, 0.8873, 0.9312], ["O", 0.1758, 0.3629, 0.9619], ["O", 0.1098, 0.4551, 0.8433], ["O", 0.7204, 0.8714, 0.8519], ["O", 0.4746, 0.0527, 0.7736], ["O", 0.6417, 0.5213, 0.7472], ["Zr", 0.5227, 0.8852, 0.7586], ["O", 0.5628, 0.8989, 0.8119], ["O", 0.8374, 0.1835, 0.6601], ["O", 0.6894, 0.5254, 0.9134], ["O", 0.8411, 0.188, 0.9622], ["O", 0.9712, 0.988, 0.6583], ["N", 0.0659, 0.7167, 0.7115], ["O", 0.158, 0.8283, 0.9638], ["Zr", 0.8031, 0.5105, 0.8818], ["O", 0.2027, 0.9583, 0.8201], ["O", 0.5175, 0.6983, 0.9087], ["O", 0.0066, 0.1759, 0.9143], ["O", 0.3351, 0.8076, 0.9009], ["O", 0.1897, 0.1512, 0.7644], ["Si", 0.1783, 0.8931, 0.6966], ["O", 0.9514, 0.5779, 0.8394], ["Zr", 0.002, 0.3125, 0.6876], ["Zr", 0.9327, 0.7501, 0.8191], ["Zr", 0.1392, 0.6058, 0.8786], ["O", 0.5868, 0.9745, 0.7153], ["O", 0.0414, 0.7106, 0.8968], ["N", 0.8521, 0.6703, 0.6641], ["Si", 0.1683, 0.0609, 0.8429], ["O", 0.7946, 0.1496, 0.8424], ["O", 0.5263, 0.3902, 0.8604], ["O", 0.9475, 0.225, 0.7966], ["Zr", 0.484, 0.7933, 0.689], ["Zr", 0.5312, 0.4997, 0.8231], ["O", 0.0506, 0.7702, 0.7747], ["O", 0.7976, 0.6866, 0.8618], ["O", 0.9875, 0.0082, 0.9625], ["Zr", 0.2576, 0.5742, 0.8116], ["O", 0.9087, 0.9107, 0.7917], ["Si", 0.0054, 0.6621, 0.6753], ["Si", 0.4154, 0.2746, 0.8865], ["O", 0.5038, 0.0402, 0.8494], ["N", 0.9954, 0.9418, 0.8504], ["Zr", 0.1952, 0.8719, 0.9215], ["O", 0.8343, 0.8029, 0.7346], ["Zr", 0.7933, 0.0071, 0.8091], ["Zr", 0.9878, 0.3399, 0.9328], ["Zr", 0.5085, 0.8232, 0.8623], ["O", 0.3369, 0.6675, 0.6588], ["Zr", 0.3508, 0.5059, 0.9325], ["Zr", 0.359, 0.3192, 0.6851], ["Si", 0.845, 0.8555, 0.8714], ["O", 0.3417, 0.9797, 0.7077], ["Zr", 0.9017, 0.3652, 0.8231], ["N", 0.1504, 0.8221, 0.6605], ["Si", 0.2774, 0.2628, 0.7912], ["O", 0.3553, 0.3599, 0.9057], ["O", 0.9458, 0.1736, 0.721], ["O", 0.0277, 0.4452, 0.7258], ["O", 0.6061, 0.7012, 0.7077], ["O", 0.1888, 0.5028, 0.9091], ["O", 0.4929, 0.4795, 0.6599], ["N", 0.487, 0.0258, 0.958], ["O", 0.0003, 0.4925, 0.9626], ["O", 0.7264, 0.6075, 0.8067], ["O", 0.0713, 0.5007, 0.7848], ["Si", 0.9968, 0.0282, 0.9255], ["O", 0.4502, 0.3009, 0.7939], ["O", 0.355, 0.1829, 0.963], ["O", 0.8349, 0.6866, 0.9647], ["O", 0.6381, 0.2928, 0.6613], ["O", 0.5058, 0.9814, 0.6598], ["O", 0.3134, 0.7576, 0.783], ["O", 0.4666, 0.2656, 0.7179], ["O", 0.3501, 0.721, 0.7271], ["O", 0.5852, 0.7312, 0.7665], ["O", 0.6719, 0.8377, 0.6594], ["O", 0.9333, 0.4324, 0.8973], ["O", 0.449, 0.6187, 0.8394], ["Zr", 0.884, 0.2609, 0.7548], ["Zr", 0.5978, 0.3201, 0.7582], ["N", 0.1791, 0.329, 0.6655], ["O", 0.5129, 0.5276, 0.9629], ["O", 0.9991, 0.512, 0.6614], ["O", 0.737, 0.0402, 0.7669], ["O", 0.1937, 0.2015, 0.8232], ["Zr", 0.7063, 0.6965, 0.9344], ["Si", 0.6643, 0.1348, 0.8658], ["Si", 0.4984, 0.1886, 0.9472], ["O", 0.77, 0.3429, 0.7859], ["O", 0.1394, 0.0175, 0.9164], ["O", 0.4881, 0.2068, 0.9104], ["O", 0.2953, 0.1311, 0.8683], ["N", 0.6332, 0.016, 0.8947], ["Zr", 0.3841, 0.9472, 0.8117], ["O", 0.7199, 0.3087, 0.8605], ["O", 0.6605, 0.8429, 0.9622], ["O", 0.2946, 0.7435, 0.843], ["Zr", 0.0369, 0.9335, 0.7558], ["Zr", 0.5487, 0.1383, 0.6953], ["Zr", 0.8374, 0.8349, 0.6865], ["O", 0.6441, 0.3223, 0.9624], ["O", 0.3555, 0.6832, 0.9609], ["O", 0.0863, 0.9714, 0.7086], ["O", 0.3356, 0.1622, 0.6592]]}, "structure_after_r2scan": {"lattice_angstrom": [[9.228, 5.328, 0.0], [-9.228, 5.328, 0.0], [0.0, 0.0, 44.012]], "sites_fractional": [["Si", 0.9985, 0.4967, 0.622], ["Si", 0.1653, 0.8317, 0.6223], ["Si", 0.995, 0.995, 0.622], ["Si", 0.1701, 0.3293, 0.6254], ["Si", 0.331, 0.6616, 0.6219], ["Si", 0.3323, 0.161, 0.6215], ["Si", 0.4991, 0.4946, 0.6223], ["Si", 0.6667, 0.8314, 0.6217], ["Si", 0.5002, 0.9923, 0.6225], ["Si", 0.6595, 0.3209, 0.6247], ["Si", 0.834, 0.6627, 0.624], ["Si", 0.8312, 0.1643, 0.6229], ["C", 0.1645, 0.6634, 0.6082], ["C", 0.3342, 0.996, 0.6087], ["C", 0.1651, 0.1624, 0.6091], ["C", 0.3326, 0.4954, 0.6088], ["C", 0.4987, 0.8276, 0.6078], ["C", 0.4991, 0.3288, 0.6083], ["C", 0.6672, 0.6631, 0.6095], ["C", 0.831, 0.9988, 0.6079], ["C", 0.6647, 0.1611, 0.6084], ["C", 0.8288, 0.4928, 0.61], ["C", 0.9979, 0.8299, 0.6079], ["C", 0.0023, 0.3314, 0.6099], ["Si", 0.166, 0.6659, 0.5654], ["Si", 0.3335, 0.9993, 0.5655], ["Si", 0.1663, 0.1663, 0.5658], ["Si", 0.3327, 0.4986, 0.5658], ["Si", 0.5, 0.8326, 0.5652], ["Si", 0.5002, 0.3325, 0.5655], ["Si", 0.6671, 0.666, 0.5658], ["Si", 0.8325, 1.0, 0.5653], ["Si", 0.6662, 0.1657, 0.5656], ["Si", 0.8319, 0.4985, 0.5661], ["Si", 0.9993, 0.8325, 0.5655], ["Si", 0.0011, 0.3333, 0.566], ["C", 0.1667, 0.5, 0.5513], ["C", 0.3333, 0.8333, 0.5513], ["C", 0.1667, 1.0, 0.5513], ["C", 0.3333, 0.3333, 0.5513], ["C", 0.5, 0.6667, 0.5513], ["C", 0.5, 0.1667, 0.5513], ["C", 0.6667, 0.5, 0.5513], ["C", 0.8333, 0.8333, 0.5513], ["C", 0.6667, 1.0, 0.5513], ["C", 0.8333, 0.3333, 0.5513], ["C", 0.0, 0.6667, 0.5513], ["C", 0.0, 0.1667, 0.5513], ["Si", 0.1667, 0.5, 0.5082], ["Si", 0.3333, 0.8333, 0.5082], ["Si", 0.1667, 1.0, 0.5082], ["Si", 0.3333, 0.3333, 0.5082], ["Si", 0.5, 0.6667, 0.5082], ["Si", 0.5, 0.1667, 0.5082], ["Si", 0.6667, 0.5, 0.5082], ["Si", 0.8333, 0.8333, 0.5082], ["Si", 0.6667, 1.0, 0.5082], ["Si", 0.8333, 0.3333, 0.5082], ["Si", 0.0, 0.6667, 0.5082], ["Si", 0.0, 0.1667, 0.5082], ["C", 0.1667, 0.6667, 0.4939], ["C", 0.3333, 0.0, 0.4939], ["C", 0.1667, 0.1667, 0.4939], ["C", 0.3333, 0.5, 0.4939], ["C", 0.5, 0.8333, 0.4939], ["C", 0.5, 0.3333, 0.4939], ["C", 0.6667, 0.6667, 0.4939], ["C", 0.8333, 0.0, 0.4939], ["C", 0.6667, 0.1667, 0.4939], ["C", 0.8333, 0.5, 0.4939], ["C", 0.0, 0.8333, 0.4939], ["C", 0.0, 0.3333, 0.4939], ["Si", 0.1667, 0.6667, 0.451], ["Si", 0.3333, 0.0, 0.451], ["Si", 0.1667, 0.1667, 0.451], ["Si", 0.3333, 0.5, 0.451], ["Si", 0.5, 0.8333, 0.451], ["Si", 0.5, 0.3333, 0.451], ["Si", 0.6667, 0.6667, 0.451], ["Si", 0.8333, 0.0, 0.451], ["Si", 0.6667, 0.1667, 0.451], ["Si", 0.8333, 0.5, 0.451], ["Si", 0.0, 0.8333, 0.451], ["Si", 0.0, 0.3333, 0.451], ["C", 1.0, 0.5, 0.4368], ["C", 0.1667, 0.8333, 0.4368], ["C", 0.0, 0.0, 0.4368], ["C", 0.1667, 0.3333, 0.4368], ["C", 0.3333, 0.6667, 0.4368], ["C", 0.3333, 0.1667, 0.4368], ["C", 0.5, 0.5, 0.4368], ["C", 0.6667, 0.8333, 0.4368], ["C", 0.5, 1.0, 0.4368], ["C", 0.6667, 0.3333, 0.4368], ["C", 0.8333, 0.6667, 0.4368], ["C", 0.8333, 0.1667, 0.4368], ["Si", 1.0, 0.5, 0.3938], ["Si", 0.1667, 0.8333, 0.3938], ["Si", 0.0, 0.0, 0.3938], ["Si", 0.1667, 0.3333, 0.3938], ["Si", 0.3333, 0.6667, 0.3938], ["Si", 0.3333, 0.1667, 0.3938], ["Si", 0.5, 0.5, 0.3938], ["Si", 0.6667, 0.8333, 0.3938], ["Si", 0.5, 1.0, 0.3938], ["Si", 0.6667, 0.3333, 0.3938], ["Si", 0.8333, 0.6667, 0.3938], ["Si", 0.8333, 0.1667, 0.3938], ["C", 0.1667, 0.6667, 0.3795], ["C", 0.3333, 0.0, 0.3795], ["C", 0.1667, 0.1667, 0.3795], ["C", 0.3333, 0.5, 0.3795], ["C", 0.5, 0.8333, 0.3795], ["C", 0.5, 0.3333, 0.3795], ["C", 0.6667, 0.6667, 0.3795], ["C", 0.8333, 0.0, 0.3795], ["C", 0.6667, 0.1667, 0.3795], ["C", 0.8333, 0.5, 0.3795], ["C", 0.0, 0.8333, 0.3795], ["C", 0.0, 0.3333, 0.3795], ["H", 0.1667, 0.6667, 0.3552], ["H", 0.3333, 0.0, 0.3552], ["H", 0.1667, 0.1667, 0.3552], ["H", 0.3333, 0.5, 0.3552], ["H", 0.5, 0.8333, 0.3552], ["H", 0.5, 0.3333, 0.3552], ["H", 0.6667, 0.6667, 0.3552], ["H", 0.8333, 0.0, 0.3552], ["H", 0.6667, 0.1667, 0.3552], ["H", 0.8333, 0.5, 0.3552], ["H", 0.0, 0.8333, 0.3552], ["H", 0.0, 0.3333, 0.3552], ["Si", 0.0015, 0.5015, 0.9991], ["Si", 0.1653, 0.8344, 0.0006], ["Si", 0.9985, 0.0033, 0.9995], ["Si", 0.1681, 0.3401, 0.9997], ["Si", 0.3367, 0.6719, 0.9983], ["Si", 0.335, 0.1716, 0.0005], ["Si", 0.5036, 0.5067, 0.0004], ["Si", 0.6674, 0.8388, 0.0002], ["Si", 0.4977, 0.0067, 0.999], ["Si", 0.667, 0.3367, 0.0003], ["Si", 0.8362, 0.672, 0.0014], ["Si", 0.8342, 0.1719, 0.9995], ["C", 0.1686, 0.6687, 0.0135], ["C", 0.3319, 0.0031, 0.0143], ["C", 0.1673, 0.1709, 0.0129], ["C", 0.3356, 0.505, 0.0138], ["C", 0.5004, 0.8396, 0.0132], ["C", 0.5014, 0.3388, 0.0145], ["C", 0.6682, 0.6722, 0.0147], ["C", 0.8334, 0.004, 0.0139], ["C", 0.6664, 0.1698, 0.014], ["C", 0.8345, 0.5027, 0.0136], ["C", 0.0017, 0.8386, 0.0146], ["C", 0.0013, 0.3359, 0.0145], ["Si", 0.1672, 0.6665, 0.0567], ["Si", 0.3332, 0.0003, 0.0571], ["Si", 0.1666, 0.1673, 0.0567], ["Si", 0.3335, 0.5009, 0.0569], ["Si", 0.4998, 0.8347, 0.0567], ["Si", 0.5003, 0.3344, 0.0573], ["Si", 0.6667, 0.6676, 0.0573], ["Si", 0.8332, 0.0006, 0.0569], ["Si", 0.6665, 0.1667, 0.0569], ["Si", 0.8334, 0.4999, 0.0569], ["Si", 0.0004, 0.8345, 0.0573], ["Si", 0.0003, 0.3336, 0.057], ["C", 0.1667, 0.5, 0.0714], ["C", 0.3333, 0.8333, 0.0714], ["C", 0.1667, 1.0, 0.0714], ["C", 0.3333, 0.3333, 0.0714], ["C", 0.5, 0.6667, 0.0714], ["C", 0.5, 0.1667, 0.0714], ["C", 0.6667, 0.5, 0.0714], ["C", 0.8333, 0.8333, 0.0714], ["C", 0.6667, 1.0, 0.0714], ["C", 0.8333, 0.3333, 0.0714], ["C", 0.0, 0.6667, 0.0714], ["C", 0.0, 0.1667, 0.0714], ["Si", 0.1667, 0.5, 0.1144], ["Si", 0.3333, 0.8333, 0.1144], ["Si", 0.1667, 1.0, 0.1144], ["Si", 0.3333, 0.3333, 0.1144], ["Si", 0.5, 0.6667, 0.1144], ["Si", 0.5, 0.1667, 0.1144], ["Si", 0.6667, 0.5, 0.1144], ["Si", 0.8333, 0.8333, 0.1144], ["Si", 0.6667, 1.0, 0.1144], ["Si", 0.8333, 0.3333, 0.1144], ["Si", 0.0, 0.6667, 0.1144], ["Si", 0.0, 0.1667, 0.1144], ["C", 0.1667, 0.6667, 0.1287], ["C", 0.3333, 0.0, 0.1287], ["C", 0.1667, 0.1667, 0.1287], ["C", 0.3333, 0.5, 0.1287], ["C", 0.5, 0.8333, 0.1287], ["C", 0.5, 0.3333, 0.1287], ["C", 0.6667, 0.6667, 0.1287], ["C", 0.8333, 0.0, 0.1287], ["C", 0.6667, 0.1667, 0.1287], ["C", 0.8333, 0.5, 0.1287], ["C", 0.0, 0.8333, 0.1287], ["C", 0.0, 0.3333, 0.1287], ["Si", 0.1667, 0.6667, 0.1716], ["Si", 0.3333, 0.0, 0.1716], ["Si", 0.1667, 0.1667, 0.1716], ["Si", 0.3333, 0.5, 0.1716], ["Si", 0.5, 0.8333, 0.1716], ["Si", 0.5, 0.3333, 0.1716], ["Si", 0.6667, 0.6667, 0.1716], ["Si", 0.8333, 0.0, 0.1716], ["Si", 0.6667, 0.1667, 0.1716], ["Si", 0.8333, 0.5, 0.1716], ["Si", 0.0, 0.8333, 0.1716], ["Si", 0.0, 0.3333, 0.1716], ["C", 1.0, 0.5, 0.1858], ["C", 0.1667, 0.8333, 0.1858], ["C", 0.0, 0.0, 0.1858], ["C", 0.1667, 0.3333, 0.1858], ["C", 0.3333, 0.6667, 0.1858], ["C", 0.3333, 0.1667, 0.1858], ["C", 0.5, 0.5, 0.1858], ["C", 0.6667, 0.8333, 0.1858], ["C", 0.5, 1.0, 0.1858], ["C", 0.6667, 0.3333, 0.1858], ["C", 0.8333, 0.6667, 0.1858], ["C", 0.8333, 0.1667, 0.1858], ["Si", 1.0, 0.5, 0.2288], ["Si", 0.1667, 0.8333, 0.2288], ["Si", 0.0, 0.0, 0.2288], ["Si", 0.1667, 0.3333, 0.2288], ["Si", 0.3333, 0.6667, 0.2288], ["Si", 0.3333, 0.1667, 0.2288], ["Si", 0.5, 0.5, 0.2288], ["Si", 0.6667, 0.8333, 0.2288], ["Si", 0.5, 1.0, 0.2288], ["Si", 0.6667, 0.3333, 0.2288], ["Si", 0.8333, 0.6667, 0.2288], ["Si", 0.8333, 0.1667, 0.2288], ["C", 0.1667, 0.6667, 0.2432], ["C", 0.3333, 0.0, 0.2432], ["C", 0.1667, 0.1667, 0.2432], ["C", 0.3333, 0.5, 0.2432], ["C", 0.5, 0.8333, 0.2432], ["C", 0.5, 0.3333, 0.2432], ["C", 0.6667, 0.6667, 0.2432], ["C", 0.8333, 0.0, 0.2432], ["C", 0.6667, 0.1667, 0.2432], ["C", 0.8333, 0.5, 0.2432], ["C", 0.0, 0.8333, 0.2432], ["C", 0.0, 0.3333, 0.2432], ["H", 0.1667, 0.6667, 0.2675], ["H", 0.3333, 0.0, 0.2675], ["H", 0.1667, 0.1667, 0.2675], ["H", 0.3333, 0.5, 0.2675], ["H", 0.5, 0.8333, 0.2675], ["H", 0.5, 0.3333, 0.2675], ["H", 0.6667, 0.6667, 0.2675], ["H", 0.8333, 0.0, 0.2675], ["H", 0.6667, 0.1667, 0.2675], ["H", 0.8333, 0.5, 0.2675], ["H", 0.0, 0.8333, 0.2675], ["H", 0.0, 0.3333, 0.2675], ["O", 0.3194, 0.4192, 0.7915], ["N", 0.8504, 0.8713, 0.9097], ["Si", 0.6594, 0.6699, 0.7417], ["Zr", 0.1407, 0.6315, 0.7477], ["O", 0.7049, 0.2431, 0.7284], ["Zr", 0.5331, 0.8852, 0.9323], ["O", 0.1756, 0.3583, 0.962], ["O", 0.1063, 0.4381, 0.8437], ["O", 0.7174, 0.8569, 0.8524], ["O", 0.4674, 0.0297, 0.7743], ["O", 0.6465, 0.5139, 0.7476], ["Zr", 0.5195, 0.8708, 0.7588], ["O", 0.5625, 0.8843, 0.8105], ["O", 0.8354, 0.1781, 0.6601], ["O", 0.69, 0.5186, 0.9131], ["O", 0.839, 0.1828, 0.9626], ["O", 0.9711, 0.9835, 0.6585], ["N", 0.0672, 0.705, 0.7116], ["O", 0.1604, 0.8271, 0.9637], ["Zr", 0.7903, 0.4918, 0.8803], ["O", 0.1996, 0.9371, 0.8229], ["O", 0.5162, 0.6927, 0.9076], ["O", 0.0044, 0.1696, 0.9149], ["O", 0.3398, 0.8032, 0.9016], ["O", 0.1908, 0.1337, 0.7646], ["Si", 0.1774, 0.8832, 0.6968], ["O", 0.9528, 0.5654, 0.8407], ["Zr", 0.0003, 0.3033, 0.6875], ["Zr", 0.9399, 0.7431, 0.8209], ["Zr", 0.1316, 0.5958, 0.8785], ["O", 0.5821, 0.9637, 0.7151], ["O", 0.0486, 0.7111, 0.8966], ["N", 0.8522, 0.6677, 0.6643], ["Si", 0.1711, 0.0494, 0.8441], ["O", 0.7937, 0.1324, 0.8416], ["O", 0.5337, 0.3818, 0.861], ["O", 0.9443, 0.2077, 0.7958], ["Zr", 0.4825, 0.7849, 0.6889], ["Zr", 0.5351, 0.487, 0.8222], ["O", 0.0572, 0.7605, 0.775], ["O", 0.8036, 0.6806, 0.8622], ["O", 0.9887, 0.0039, 0.9627], ["Zr", 0.2564, 0.5553, 0.8123], ["O", 0.9085, 0.8936, 0.7924], ["Si", 0.0031, 0.6549, 0.6755], ["Si", 0.418, 0.2691, 0.8871], ["O", 0.5038, 0.0183, 0.8497], ["N", 0.9964, 0.9363, 0.851], ["Zr", 0.1999, 0.8699, 0.9214], ["O", 0.832, 0.7929, 0.7346], ["Zr", 0.7881, 0.9882, 0.8088], ["Zr", 0.983, 0.3329, 0.9332], ["Zr", 0.5053, 0.8018, 0.865], ["O", 0.3345, 0.6625, 0.6588], ["Zr", 0.3457, 0.499, 0.9328], ["Zr", 0.3611, 0.3178, 0.6853], ["Si", 0.8458, 0.8479, 0.8721], ["O", 0.3402, 0.9739, 0.708], ["Zr", 0.9026, 0.3495, 0.8226], ["N", 0.149, 0.8143, 0.6607], ["Si", 0.2794, 0.2484, 0.7908], ["O", 0.3568, 0.3566, 0.9051], ["O", 0.9459, 0.1599, 0.72], ["O", 0.0254, 0.4309, 0.7267], ["O", 0.601, 0.6896, 0.7082], ["O", 0.1841, 0.4952, 0.9092], ["O", 0.4921, 0.4765, 0.6597], ["N", 0.4906, 0.0238, 0.9584], ["O", 0.0011, 0.4882, 0.9626], ["O", 0.7317, 0.5919, 0.8081], ["O", 0.0696, 0.4869, 0.7859], ["Si", 0.9965, 0.022, 0.9259], ["O", 0.4531, 0.2889, 0.7933], ["O", 0.3575, 0.1799, 0.9631], ["O", 0.8361, 0.6816, 0.9647], ["O", 0.6371, 0.2886, 0.6613], ["O", 0.5037, 0.9757, 0.6597], ["O", 0.3113, 0.7376, 0.7837], ["O", 0.4687, 0.2607, 0.7179], ["O", 0.348, 0.7089, 0.7273], ["O", 0.5838, 0.7159, 0.7674], ["O", 0.67, 0.8303, 0.6596], ["O", 0.926, 0.4263, 0.8979], ["O", 0.4498, 0.6019, 0.8388], ["Zr", 0.8788, 0.2414, 0.7543], ["Zr", 0.6016, 0.3129, 0.7577], ["N", 0.1795, 0.3244, 0.6656], ["O", 0.5111, 0.5227, 0.9626], ["O", 0.9969, 0.5057, 0.6612], ["O", 0.7361, 0.023, 0.7659], ["O", 0.202, 0.1887, 0.8233], ["Zr", 0.707, 0.6878, 0.9349], ["Si", 0.6649, 0.1174, 0.8655], ["Si", 0.5012, 0.1859, 0.9479], ["O", 0.7689, 0.3271, 0.7854], ["O", 0.1396, 0.013, 0.9162], ["O", 0.4923, 0.2043, 0.911], ["O", 0.3005, 0.1231, 0.869], ["N", 0.6377, 0.0057, 0.8953], ["Zr", 0.3806, 0.9248, 0.8125], ["O", 0.7186, 0.2903, 0.8596], ["O", 0.6616, 0.8368, 0.9622], ["O", 0.2948, 0.7248, 0.844], ["Zr", 0.0351, 0.9177, 0.756], ["Zr", 0.5471, 0.1309, 0.6947], ["Zr", 0.837, 0.8314, 0.6867], ["O", 0.646, 0.3199, 0.9628], ["O", 0.357, 0.6785, 0.9609], ["O", 0.0806, 0.9557, 0.7089], ["O", 0.336, 0.1606, 0.6594]]}, "definitions": "The barrier for holes is the channel's valence edge less the insulator's, and that for electrons is the insulator's conduction edge less the channel's. By our own rule, the glass's valence edge passes over one filled level for every 20 anions, which in oxides usually puts it 0.2 to 0.7 eV under the highest, and with nitrogen can put it further. Its conduction edge passes over up to as many empty levels that are spread over fewer than ten atoms.", "run_times": ["r²SCAN and HSE06 on the channel's crystal (8 atoms): 8 s on 16 vCPUs (Intel Xeon).", "melt, quench and vibrations of the glass with PET-MAD, 6 runs (105 atoms): 953 to 1,936 s each on 4 vCPUs (AMD EPYC, Intel Xeon).", "r²SCAN relaxation of the glass in the DFT code, 6 runs (105 atoms): 197 to 907 s each on 16 vCPUs (AMD EPYC, Intel Xeon).", "levels of the glass in the DFT code, once with HSE06 and twice with dielectric-dependent PBE0, 6 runs (105 atoms): 199 to 550 s each on 16 vCPUs (AMD EPYC, Intel Xeon).", "melt and quench of the insulator on the channel with PET-MAD, 10 runs (278 atoms): 1,479 to 4,851 s each on 16 vCPUs (AMD EPYC).", "r²SCAN relaxation of the stack in the DFT code, 10 runs (374 atoms): 189 to 527 s each on 16 vCPUs (AMD EPYC, Intel Xeon)."]}